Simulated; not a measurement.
{"formula": "Na3CrRh2Se6", "space_group": "C2/m", "property": "magnetic ordering temperature, exchange couplings and magnons", "method": {"name": "r²SCAN fit to collinear orders' energies, with a classical Monte Carlo", "program": "The DFT code and UppASD 6.0.2", "known_error": "On insulators in our tests, it came within a quarter of the measured ordering temperature for 8 of 17, and was mostly too high."}, "notes": ["These values belong to the calculated collinear order, which may well not be the real one, and another order would have others.", "The couplings are from the energies of collinear orders, with the relaxed crystal held. 10 runs were made, in cells of up to 24 atoms. The k-meshes have 18 to 24 points.", "The model leaves out anisotropy, which can hold a collinear order against a small gain.", "The Curie–Weiss temperature is much rougher than an ordering temperature, and can have the wrong sign where couplings compete.", "A coupling's neighbours are the number of such pairs that an atom of its first site has, on average.", "With the same couplings, quantum spins S would have mean-field and Curie–Weiss temperatures (S + 1)/S times as large as these classical ones.", "For Cr, Mn, Fe and Ni, r²SCAN's couplings are about 1.2 to 2.2 times too strong (judging by Alaei et al., arXiv:2504.15764). Classical spins order too low, which partly hides that in the temperature.", "The remaining notes are on the crystal's structure and ground state.", "r²SCAN can choose the wrong magnetic order, or give one to a crystal that really has none."], "caution": "Some of these results are doubtful; see the notes after them.", "structure": {"cell": {"a": 6.511, "b": 11.276, "c": 7.034, "beta": 107.96}, "sites": [["Na", "2a", 0, 0, 0], ["Na", "4g", 0, 0.3329, 0], ["Cr", "2d", 0, 0.5, 0.5], ["Rh", "4h", 0, 0.1666, 0.5], ["Se", "4i", 0.2279, 0, 0.6964], ["Se", "8j", 0.234, 0.3312, 0.6959]], "relaxed_in": "r²SCAN", "starting_structure": "a calculated one from the Alexandria database"}, "values": {"neel_temperature_K": null, "mean_field_temperature_K": null, "curie_weiss_temperature_K": -8.6, "model_keeps_the_order": false, "magnon_bandwidth_meV": null, "mean_spins_with_what_they_induce_μB": {"Cr": 3.0}, "chief_couplings": [{"pair": "Cr–Cr", "distance_Å": 6.51, "neighbours": 2, "spins": "opposed", "J_meV": -0.4}, {"pair": "Cr–Cr", "distance_Å": 6.51, "neighbours": 4, "spins": "half opposed", "J_meV": -0.37}, {"pair": "Cr–Cr", "distance_Å": 7.03, "neighbours": 2, "spins": "parallel", "J_meV": 0.09}, {"pair": "Cr–Cr", "distance_Å": 7.98, "neighbours": 2, "spins": "opposed", "J_meV": -0.37}, {"pair": "Cr–Cr", "distance_Å": 8.82, "neighbours": 4, "spins": "half opposed", "J_meV": 0.15}]}, "ground_state": {"method": "r²SCAN", "program": "dft", "energy_above_hull_meV_per_atom": 21, "magnetic_order": "antiferromagnetic"}, "notes_on_the_results": {"notes": ["They are fitted to E = −Σ J e·e over pairs of unit vectors, so a positive J favours parallel spins. There are 5 couplings, out to 8.8 Å, which take in those of longer bonds. They have as many terms as there are energies, so nothing tests the fit. One of the orders lies 0.07 meV per spin below the calculated order.", "All of one atom's couplings add up to: Cr +1.70 meV. In such a sum each counts as positive where it favours this order. In the model, parallel spins lie 2.0 meV per spin above this order, with the structure held.", "Cooled in UppASD, the model ends in a spiral or canted state, 0.31 meV per spin below this order. That gain is 26.5% of the cooled state's energy. In that state the Cr–Cr pairs at 6.51 Å that are parallel in this order have a mean cosine of −0.50, and the Cr–Cr pairs at 6.51 Å that are opposed in this order have a mean cosine of −0.50.", "In a classical Monte Carlo (UppASD) the cooled state orders at 5.6 K, against 8.8 K in mean field. Since that state isn't the collinear order that was calculated, neither of its temperatures is given as a value.", "The remaining notes are on the crystal's structure and ground state.", "Without a U, the gap in r²SCAN of a compound with moments on an open d shell can be several times too narrow."]}, "run_times": {"this_property": ["r²SCAN single point, 8 runs (24 atoms, spin-polarised): from 7 s (18 k-points) to 33 s (24 k-points) on 16 vCPUs, summing to 2.7 min.", "r²SCAN single point, 2 runs (24 atoms, 18 k-points, spin-polarised): 39 to 53 s each on 4 vCPUs (Intel Xeon).", "UppASD, classical Heisenberg Monte Carlo temperature scan with the model's ground state (2 spins and 14 couplings per cell, supercells of some thousands of spins): 44 s on 16 vCPUs (AMD EPYC).", "Together these used 61 vCPU-minutes."]}}